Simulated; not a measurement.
{"material": "amorphous Ge₀.₆Ti₀.₄O₂ on GaN", "family": "amorphous insulators on GaN and silicon carbide", "design": {"channel": "GaN", "host": "Ge", "guest": "Ti", "share": 0.4, "nitrogen": 0}, "what": "one periodic stack of amorphous Ge₀.₆Ti₀.₄O₂ and GaN(0001), with two interfaces", "formula": "Ga120Ti16Ge24H18N120O89", "method": "Quenched from the melt with the learned potential PET-MAD, and partly relaxed in r²SCAN with the channel's inner planes held. The barriers use this stack's line-up, HSE06 edges for the channel, and dielectric-dependent PBE0 edges for the vibrating glass. The channel is two mirrored halves, whose backs are capped with hydrogen and face each other across a gap.", "check_against_measurements": {"summary": "Barriers for holes were compared with 18 photoemission values from three groups, mostly of simple oxides on GaN. A change of insulator within one group's values was 0.63 eV off, against 1.03 eV for predicting no change, but among the metal oxides alone it was hardly better than predicting no change. Barriers for electrons failed the same check (1.6 eV off, no better than no change), and oxynitrides, the interface's own dipole and the other properties are unchecked.", "properties": {"barrier for holes": {"bar": "missed, with an error in a change of 0.63 eV, where 0.5 was allowed and predicting no change gives 1.03", "least_change_taken_as_resolved": "0.65 eV"}}, "failed": {"barrier for electrons": "an error in a change of 1.63 eV, against a bar of 0.50 and 1.60 for predicting no change"}}, "known_limit": "Against 12 measured cases on GaN and SiC, ten of this method's conduction edges were within about 0.8 eV, as often high as low. MgO's was about 3 eV too low, and that of an oxide of Al and Ti 1.5 eV too high. So a change in the barrier for electrons between insulators was no better than predicting none.", "caveats": ["By our own rule, a cell is partly crystallised if its cations' strongest Bragg peak is over half a perfect crystal's. Glassy ones have 0.15 to 0.4 of it, and some lie between.", "The hybrid's gaps of these glasses can miss those of real films by about 2 eV either way. Silica's is 9.9 eV against a measured 8.9 (Afanas'ev and Stesmans, 2000), and MgO's barriers on GaN are 2.3 eV for holes and 0.1 for electrons, against a measured 1.2 and 2.8 (Supardan and colleagues, 2019)."], "quench_ps": 14.1, "partly_crystallised": false, "strongest_bragg_peak_of_the_cations": 0.259, "barriers_ev": {"electrons": 1.768, "holes": 1.618}, "r2scan_gap_at_one_k_point_ev": 2.209, "largest_force_left_ev_angstrom": 0.042, "structure_from_learned_potential": {"lattice_angstrom": [[9.567, 5.524, 0.0], [-9.567, 5.524, 0.0], [0.0, 0.0, 48.343]], "sites_fractional": [["Ga", 0.9921, 0.4864, 0.5823], ["Ga", 0.1627, 0.8268, 0.5796], ["Ga", 0.9986, 0.9928, 0.58], ["Ga", 0.1672, 0.3292, 0.5791], ["Ga", 0.3337, 0.6639, 0.5735], ["Ga", 0.3308, 0.1653, 0.5816], ["Ga", 0.5004, 0.495, 0.5822], ["Ga", 0.666, 0.8281, 0.5785], ["Ga", 0.4988, 1.0, 0.5811], ["Ga", 0.667, 0.3415, 0.583], ["Ga", 0.8335, 0.661, 0.5792], ["Ga", 0.8309, 0.1606, 0.5787], ["N", 0.1619, 0.6556, 0.5677], ["N", 0.3311, 0.9973, 0.5683], ["N", 0.1638, 0.1613, 0.5668], ["N", 0.3378, 0.4989, 0.5666], ["N", 0.4986, 0.833, 0.5659], ["N", 0.497, 0.3305, 0.5672], ["N", 0.6642, 0.6594, 0.5676], ["N", 0.8326, 0.9955, 0.5663], ["N", 0.666, 0.1707, 0.5685], ["N", 0.8355, 0.4976, 0.5667], ["N", 0.9972, 0.8271, 0.5656], ["N", 0.9995, 0.3268, 0.5669], ["Ga", 0.1639, 0.6648, 0.5264], ["Ga", 0.3332, 0.0004, 0.5274], ["Ga", 0.1665, 0.1654, 0.5268], ["Ga", 0.3347, 0.4984, 0.5259], ["Ga", 0.5011, 0.8351, 0.5257], ["Ga", 0.4999, 0.3329, 0.5273], ["Ga", 0.666, 0.6647, 0.5268], ["Ga", 0.8343, 0.9999, 0.5263], ["Ga", 0.6665, 0.1684, 0.5275], ["Ga", 0.8333, 0.4991, 0.5269], ["Ga", 0.9992, 0.8327, 0.5262], ["Ga", 0.0001, 0.3329, 0.5267], ["N", 0.0, 0.5, 0.5134], ["N", 0.1667, 0.8333, 0.5134], ["N", 0.0, 0.0, 0.5134], ["N", 0.1667, 0.3333, 0.5134], ["N", 0.3333, 0.6667, 0.5134], ["N", 0.3333, 0.1667, 0.5134], ["N", 0.5, 0.5, 0.5134], ["N", 0.6667, 0.8333, 0.5134], ["N", 0.5, 0.0, 0.5134], ["N", 0.6667, 0.3333, 0.5134], ["N", 0.8333, 0.6667, 0.5134], ["N", 0.8333, 0.1667, 0.5134], ["Ga", 0.0, 0.5, 0.4729], ["Ga", 0.1667, 0.8333, 0.4729], ["Ga", 0.0, 0.0, 0.4729], ["Ga", 0.1667, 0.3333, 0.4729], ["Ga", 0.3333, 0.6667, 0.4729], ["Ga", 0.3333, 0.1667, 0.4729], ["Ga", 0.5, 0.5, 0.4729], ["Ga", 0.6667, 0.8333, 0.4729], ["Ga", 0.5, 0.0, 0.4729], ["Ga", 0.6667, 0.3333, 0.4729], ["Ga", 0.8333, 0.6667, 0.4729], ["Ga", 0.8333, 0.1667, 0.4729], ["N", 0.1667, 0.6667, 0.4597], ["N", 0.3333, 1.0, 0.4597], ["N", 0.1667, 0.1667, 0.4597], ["N", 0.3333, 0.5, 0.4597], ["N", 0.5, 0.8333, 0.4597], ["N", 0.5, 0.3333, 0.4597], ["N", 0.6667, 0.6667, 0.4597], ["N", 0.8333, 1.0, 0.4597], ["N", 0.6667, 0.1667, 0.4597], ["N", 0.8333, 0.5, 0.4597], ["N", 0.0, 0.8333, 0.4597], ["N", 1.0, 0.3333, 0.4597], ["Ga", 0.1667, 0.6667, 0.4192], ["Ga", 0.3333, 1.0, 0.4192], ["Ga", 0.1667, 0.1667, 0.4192], ["Ga", 0.3333, 0.5, 0.4192], ["Ga", 0.5, 0.8333, 0.4192], ["Ga", 0.5, 0.3333, 0.4192], ["Ga", 0.6667, 0.6667, 0.4192], ["Ga", 0.8333, 1.0, 0.4192], ["Ga", 0.6667, 0.1667, 0.4192], ["Ga", 0.8333, 0.5, 0.4192], ["Ga", 0.0, 0.8333, 0.4192], ["Ga", 1.0, 0.3333, 0.4192], ["N", 0.0, 0.5, 0.406], ["N", 0.1667, 0.8333, 0.406], ["N", 0.0, 0.0, 0.406], ["N", 0.1667, 0.3333, 0.406], ["N", 0.3333, 0.6667, 0.406], ["N", 0.3333, 0.1667, 0.406], ["N", 0.5, 0.5, 0.406], ["N", 0.6667, 0.8333, 0.406], ["N", 0.5, 0.0, 0.406], ["N", 0.6667, 0.3333, 0.406], ["N", 0.8333, 0.6667, 0.406], ["N", 0.8333, 0.1667, 0.406], ["Ga", 0.0, 0.5, 0.3655], ["Ga", 0.1667, 0.8333, 0.3655], ["Ga", 0.0, 0.0, 0.3655], ["Ga", 0.1667, 0.3333, 0.3655], ["Ga", 0.3333, 0.6667, 0.3655], ["Ga", 0.3333, 0.1667, 0.3655], ["Ga", 0.5, 0.5, 0.3655], ["Ga", 0.6667, 0.8333, 0.3655], ["Ga", 0.5, 0.0, 0.3655], ["Ga", 0.6667, 0.3333, 0.3655], ["Ga", 0.8333, 0.6667, 0.3655], ["Ga", 0.8333, 0.1667, 0.3655], ["N", 0.1667, 0.6667, 0.3523], ["N", 0.3333, 1.0, 0.3523], ["N", 0.1667, 0.1667, 0.3523], ["N", 0.3333, 0.5, 0.3523], ["N", 0.5, 0.8333, 0.3523], ["N", 0.5, 0.3333, 0.3523], ["N", 0.6667, 0.6667, 0.3523], ["N", 0.8333, 1.0, 0.3523], ["N", 0.6667, 0.1667, 0.3523], ["N", 0.8333, 0.5, 0.3523], ["N", 0.0, 0.8333, 0.3523], ["N", 1.0, 0.3333, 0.3523], ["H", 0.3333, 1.0, 0.3312], ["H", 0.1667, 0.1667, 0.3312], ["H", 0.3333, 0.5, 0.3312], ["H", 0.5, 0.8333, 0.3312], ["H", 0.6667, 0.6667, 0.3312], ["H", 0.6667, 0.1667, 0.3312], ["H", 0.8333, 0.5, 0.3312], ["H", 0.0, 0.8333, 0.3312], ["H", 1.0, 0.3333, 0.3312], ["Ga", 0.0032, 0.5003, 0.9987], ["Ga", 0.178, 0.8376, 0.9988], ["Ga", 0.001, 0.9994, 0.0011], ["Ga", 0.1666, 0.3324, 0.9997], ["Ga", 0.3326, 0.666, 0.0006], ["Ga", 0.335, 0.17, 0.0011], ["Ga", 0.5023, 0.5028, 0.9998], ["Ga", 0.6703, 0.8402, 0.9985], ["Ga", 0.5034, 0.0068, 0.0024], ["Ga", 0.6673, 0.3354, 0.9995], ["Ga", 0.8364, 0.6694, 0.0003], ["Ga", 0.8343, 0.1685, 0.0006], ["N", 0.1669, 0.6674, 0.0133], ["N", 0.3369, 0.0054, 0.0143], ["N", 0.1661, 0.1672, 0.0135], ["N", 0.3331, 0.4989, 0.0127], ["N", 0.5008, 0.8343, 0.0127], ["N", 0.5027, 0.3383, 0.014], ["N", 0.6678, 0.6715, 0.0126], ["N", 0.8347, 0.0015, 0.0139], ["N", 0.6729, 0.1739, 0.0144], ["N", 0.8367, 0.5022, 0.0121], ["N", 0.008, 0.8356, 0.0125], ["N", 0.0016, 0.3343, 0.0133], ["Ga", 0.1662, 0.6667, 0.0534], ["Ga", 0.3333, 0.0005, 0.0541], ["Ga", 0.1666, 0.167, 0.0537], ["Ga", 0.3332, 0.4994, 0.0534], ["Ga", 0.5006, 0.8331, 0.0534], ["Ga", 0.5007, 0.3341, 0.0537], ["Ga", 0.6666, 0.6675, 0.0532], ["Ga", 0.8331, 0.0, 0.0538], ["Ga", 0.6682, 0.1684, 0.0541], ["Ga", 0.834, 0.4999, 0.053], ["Ga", 0.0018, 0.8338, 0.0533], ["Ga", 0.0002, 0.3336, 0.0535], ["N", 0.0, 0.5, 0.067], ["N", 0.1667, 0.8333, 0.067], ["N", 0.0, 0.0, 0.067], ["N", 0.1667, 0.3333, 0.067], ["N", 0.3333, 0.6667, 0.067], ["N", 0.3333, 0.1667, 0.067], ["N", 0.5, 0.5, 0.067], ["N", 0.6667, 0.8333, 0.067], ["N", 0.5, 0.0, 0.067], ["N", 0.6667, 0.3333, 0.067], ["N", 0.8333, 0.6667, 0.067], ["N", 0.8333, 0.1667, 0.067], ["Ga", 0.0, 0.5, 0.1074], ["Ga", 0.1667, 0.8333, 0.1074], ["Ga", 0.0, 0.0, 0.1074], ["Ga", 0.1667, 0.3333, 0.1074], ["Ga", 0.3333, 0.6667, 0.1074], ["Ga", 0.3333, 0.1667, 0.1074], ["Ga", 0.5, 0.5, 0.1074], ["Ga", 0.6667, 0.8333, 0.1074], ["Ga", 0.5, 0.0, 0.1074], ["Ga", 0.6667, 0.3333, 0.1074], ["Ga", 0.8333, 0.6667, 0.1074], ["Ga", 0.8333, 0.1667, 0.1074], ["N", 0.1667, 0.6667, 0.1207], ["N", 0.3333, 1.0, 0.1207], ["N", 0.1667, 0.1667, 0.1207], ["N", 0.3333, 0.5, 0.1207], ["N", 0.5, 0.8333, 0.1207], ["N", 0.5, 0.3333, 0.1207], ["N", 0.6667, 0.6667, 0.1207], ["N", 0.8333, 1.0, 0.1207], ["N", 0.6667, 0.1667, 0.1207], ["N", 0.8333, 0.5, 0.1207], ["N", 0.0, 0.8333, 0.1207], ["N", 1.0, 0.3333, 0.1207], ["Ga", 0.1667, 0.6667, 0.1612], ["Ga", 0.3333, 1.0, 0.1612], ["Ga", 0.1667, 0.1667, 0.1612], ["Ga", 0.3333, 0.5, 0.1612], ["Ga", 0.5, 0.8333, 0.1612], ["Ga", 0.5, 0.3333, 0.1612], ["Ga", 0.6667, 0.6667, 0.1612], ["Ga", 0.8333, 1.0, 0.1612], ["Ga", 0.6667, 0.1667, 0.1612], ["Ga", 0.8333, 0.5, 0.1612], ["Ga", 0.0, 0.8333, 0.1612], ["Ga", 1.0, 0.3333, 0.1612], ["N", 0.0, 0.5, 0.1744], ["N", 0.1667, 0.8333, 0.1744], ["N", 0.0, 0.0, 0.1744], ["N", 0.1667, 0.3333, 0.1744], ["N", 0.3333, 0.6667, 0.1744], ["N", 0.3333, 0.1667, 0.1744], ["N", 0.5, 0.5, 0.1744], ["N", 0.6667, 0.8333, 0.1744], ["N", 0.5, 0.0, 0.1744], ["N", 0.6667, 0.3333, 0.1744], ["N", 0.8333, 0.6667, 0.1744], ["N", 0.8333, 0.1667, 0.1744], ["Ga", 0.0, 0.5, 0.2149], ["Ga", 0.1667, 0.8333, 0.2149], ["Ga", 0.0, 0.0, 0.2149], ["Ga", 0.1667, 0.3333, 0.2149], ["Ga", 0.3333, 0.6667, 0.2149], ["Ga", 0.3333, 0.1667, 0.2149], ["Ga", 0.5, 0.5, 0.2149], ["Ga", 0.6667, 0.8333, 0.2149], ["Ga", 0.5, 0.0, 0.2149], ["Ga", 0.6667, 0.3333, 0.2149], ["Ga", 0.8333, 0.6667, 0.2149], ["Ga", 0.8333, 0.1667, 0.2149], ["N", 0.1667, 0.6667, 0.2281], ["N", 0.3333, 1.0, 0.2281], ["N", 0.1667, 0.1667, 0.2281], ["N", 0.3333, 0.5, 0.2281], ["N", 0.5, 0.8333, 0.2281], ["N", 0.5, 0.3333, 0.2281], ["N", 0.6667, 0.6667, 0.2281], ["N", 0.8333, 1.0, 0.2281], ["N", 0.6667, 0.1667, 0.2281], ["N", 0.8333, 0.5, 0.2281], ["N", 0.0, 0.8333, 0.2281], ["N", 1.0, 0.3333, 0.2281], ["H", 0.3333, 1.0, 0.2492], ["H", 0.1667, 0.1667, 0.2492], ["H", 0.3333, 0.5, 0.2492], ["H", 0.5, 0.8333, 0.2492], ["H", 0.6667, 0.6667, 0.2492], ["H", 0.6667, 0.1667, 0.2492], ["H", 0.8333, 0.5, 0.2492], ["H", 0.0, 0.8333, 0.2492], ["H", 1.0, 0.3333, 0.2492], ["Ge", 0.6919, 0.8617, 0.8448], ["Ge", 0.129, 0.3343, 0.7383], ["O", 0.3129, 0.4578, 0.7322], ["O", 0.4483, 0.061, 0.69], ["O", 0.0909, 0.383, 0.9086], ["O", 0.3544, 0.7543, 0.7168], ["O", 0.0292, 0.2536, 0.8568], ["O", 0.7142, 0.6995, 0.6591], ["O", 0.5309, 0.1151, 0.8123], ["O", 0.1081, 0.868, 0.8625], ["Ge", 0.3125, 0.7902, 0.9418], ["Ti", 0.488, 0.2942, 0.9437], ["O", 0.9149, 0.8218, 0.7156], ["Ti", 0.3849, 0.604, 0.8747], ["O", 0.923, 0.5711, 0.7703], ["O", 0.0536, 0.6837, 0.8208], ["Ti", 0.1561, 0.5075, 0.9374], ["O", 0.2457, 0.8679, 0.963], ["O", 0.1922, 0.0404, 0.7021], ["O", 0.6865, 0.4351, 0.8218], ["O", 0.0221, 0.8036, 0.6653], ["Ge", 0.5081, 0.9939, 0.8378], ["O", 0.143, 0.3156, 0.9604], ["O", 0.6913, 0.7859, 0.8128], ["O", 0.7578, 0.546, 0.7302], ["O", 0.6597, 0.3989, 0.6178], ["O", 0.2203, 0.5539, 0.8575], ["Ti", 0.3341, 0.8186, 0.7501], ["O", 0.9698, 0.1095, 0.9138], ["O", 0.6931, 0.8747, 0.9598], ["O", 0.4574, 0.1743, 0.9132], ["Ge", 0.6136, 0.7562, 0.6756], ["O", 0.0, 0.9632, 0.617], ["O", 0.6703, 0.0026, 0.8351], ["O", 0.5047, 0.4181, 0.9127], ["O", 0.2651, 0.2981, 0.6676], ["O", 0.8341, 0.6657, 0.6186], ["Ge", 0.9944, 0.1599, 0.9488], ["O", 0.0923, 0.7053, 0.7275], ["O", 0.3511, 0.9884, 0.7445], ["O", 0.5527, 0.043, 0.9661], ["O", 0.8433, 0.1578, 0.9616], ["Ti", 0.4157, 0.3144, 0.8772], ["O", 0.977, 0.0037, 0.7998], ["O", 0.6409, 0.3349, 0.8773], ["O", 0.1717, 0.2488, 0.7638], ["O", 0.6477, 0.8255, 0.6155], ["Ti", 0.3848, 0.3471, 0.7563], ["O", 0.5363, 0.7616, 0.863], ["O", 0.6483, 0.4445, 0.6717], ["Ge", 0.7425, 0.4466, 0.7007], ["O", 0.4724, 0.8762, 0.9247], ["O", 0.8175, 0.6266, 0.8673], ["O", 0.2199, 0.6963, 0.7761], ["Ge", 0.0582, 0.5893, 0.7917], ["O", 0.3379, 0.1909, 0.9638], ["O", 0.1883, 0.6668, 0.919], ["O", 0.4122, 0.2594, 0.7274], ["O", 0.3756, 0.5759, 0.9136], ["Ti", 0.5156, 0.266, 0.8096], ["Ge", 0.643, 0.8922, 0.7376], ["Ge", 0.6711, 0.5345, 0.6397], ["O", 0.6733, 0.7115, 0.9192], ["O", 0.6758, 0.2763, 0.7125], ["Ge", 0.9994, 0.8168, 0.6303], ["O", 0.9135, 0.4925, 0.6907], ["O", 0.6018, 0.7524, 0.7131], ["O", 0.4894, 0.4922, 0.6233], ["Ge", 0.6487, 0.9678, 0.6306], ["O", 0.2106, 0.983, 0.8105], ["O", 0.4953, 0.4898, 0.9613], ["Ti", 0.7127, 0.5045, 0.7684], ["O", 0.9497, 0.8384, 0.9123], ["O", 0.9046, 0.4306, 0.8568], ["O", 0.6428, 0.3354, 0.962], ["O", 0.4879, 0.0405, 0.8707], ["O", 0.788, 0.9468, 0.7587], ["O", 0.9246, 0.416, 0.6171], ["O", 0.332, 0.1924, 0.6189], ["Ge", 0.8173, 0.8676, 0.7872], ["Ge", 0.0281, 0.9228, 0.6896], ["O", 0.8132, 0.1231, 0.6179], ["O", 0.4375, 0.6274, 0.6713], ["Ti", 0.9641, 0.7526, 0.7451], ["Ge", 0.7655, 0.4614, 0.8542], ["Ge", 0.3203, 0.3311, 0.6328], ["O", 0.6427, 0.9267, 0.666], ["O", 0.9835, 0.0322, 0.6711], ["Ge", 0.3544, 0.088, 0.7161], ["O", 0.4309, 0.4776, 0.8646], ["O", 0.3198, 0.6522, 0.9623], ["Ge", 0.5897, 0.1705, 0.8941], ["O", 0.8438, 0.8995, 0.8621], ["O", 0.0155, 0.3003, 0.6591], ["Ti", 0.8324, 0.8202, 0.9407], ["O", 0.6836, 0.0362, 0.7174], ["O", 0.2328, 0.2293, 0.8876], ["O", 0.3551, 0.2264, 0.7864], ["O", 0.0894, 0.9219, 0.7596], ["Ti", 0.6408, 0.0038, 0.9416], ["O", 0.6281, 0.3276, 0.7744], ["O", 0.1986, 0.3605, 0.6158], ["O", 0.8233, 0.7256, 0.7725], ["Ti", 0.6342, 0.1243, 0.6924], ["Ge", 0.1838, 0.847, 0.8327], ["Ti", 0.3505, 0.6006, 0.7045], ["Ge", 0.8772, 0.2808, 0.6399], ["Ti", 0.0514, 0.4208, 0.8442], ["O", 0.0533, 0.217, 0.7115], ["Ge", 0.5171, 0.5681, 0.9284], ["O", 0.1229, 0.7829, 0.6156], ["O", 0.5387, 0.502, 0.7673], ["O", 0.3426, 0.8451, 0.8329], ["Ti", 0.1499, 0.0596, 0.7854], ["O", 0.7259, 0.2074, 0.6596], ["O", 0.984, 0.0041, 0.9623], ["Ge", 0.0494, 0.5402, 0.7143], ["O", 0.5142, 0.9907, 0.6186], ["O", 0.1715, 0.5234, 0.6938], ["O", 0.026, 0.4895, 0.9613], ["O", 0.4246, 0.253, 0.8431], ["Ge", 0.0853, 0.2129, 0.6765], ["O", 0.7025, 0.1335, 0.912], ["O", 0.0382, 0.4265, 0.7423], ["O", 0.0486, 0.4398, 0.8065], ["Ge", 0.0816, 0.2416, 0.8903], ["O", 0.5062, 0.8499, 0.7607], ["O", 0.8377, 0.7009, 0.9632], ["Ti", 0.9322, 0.8079, 0.8759]]}, "structure_after_r2scan": {"lattice_angstrom": [[9.567, 5.524, 0.0], [-9.567, 5.524, 0.0], [0.0, 0.0, 48.343]], "sites_fractional": [["Ga", 0.9925, 0.4884, 0.5825], ["Ga", 0.1639, 0.829, 0.5798], ["Ga", 0.9993, 0.9948, 0.5802], ["Ga", 0.1673, 0.3305, 0.5795], ["Ga", 0.3339, 0.6654, 0.5741], ["Ga", 0.3315, 0.1666, 0.5818], ["Ga", 0.5007, 0.497, 0.5822], ["Ga", 0.6666, 0.8304, 0.5789], ["Ga", 0.4999, 0.002, 0.5813], ["Ga", 0.6669, 0.3429, 0.5832], ["Ga", 0.8345, 0.6629, 0.5795], ["Ga", 0.8319, 0.1625, 0.5789], ["N", 0.1622, 0.6576, 0.5679], ["N", 0.3323, 0.999, 0.5683], ["N", 0.1646, 0.1628, 0.5669], ["N", 0.3379, 0.5003, 0.5668], ["N", 0.499, 0.8344, 0.5662], ["N", 0.4978, 0.3325, 0.5674], ["N", 0.6651, 0.6616, 0.5678], ["N", 0.8333, 0.9973, 0.5664], ["N", 0.6671, 0.1725, 0.5685], ["N", 0.8357, 0.4989, 0.5669], ["N", 0.998, 0.8289, 0.5657], ["N", 0.0001, 0.3288, 0.5671], ["Ga", 0.1639, 0.665, 0.5266], ["Ga", 0.3335, 0.0008, 0.5274], ["Ga", 0.1665, 0.1655, 0.5269], ["Ga", 0.3347, 0.4987, 0.5261], ["Ga", 0.5011, 0.8353, 0.5259], ["Ga", 0.5, 0.3331, 0.5273], ["Ga", 0.6662, 0.6651, 0.527], ["Ga", 0.8344, 0.0001, 0.5264], ["Ga", 0.6666, 0.1687, 0.5276], ["Ga", 0.8333, 0.4993, 0.527], ["Ga", 0.9992, 0.8329, 0.5263], ["Ga", 0.0001, 0.3331, 0.5268], ["N", 0.0, 0.5, 0.5134], ["N", 0.1667, 0.8333, 0.5134], ["N", 0.0, 0.0, 0.5134], ["N", 0.1667, 0.3333, 0.5134], ["N", 0.3333, 0.6667, 0.5134], ["N", 0.3333, 0.1667, 0.5134], ["N", 0.5, 0.5, 0.5134], ["N", 0.6667, 0.8333, 0.5134], ["N", 0.5, 0.0, 0.5134], ["N", 0.6667, 0.3333, 0.5134], ["N", 0.8333, 0.6667, 0.5134], ["N", 0.8333, 0.1667, 0.5134], ["Ga", 0.0, 0.5, 0.4729], ["Ga", 0.1667, 0.8333, 0.4729], ["Ga", 0.0, 0.0, 0.4729], ["Ga", 0.1667, 0.3333, 0.4729], ["Ga", 0.3333, 0.6667, 0.4729], ["Ga", 0.3333, 0.1667, 0.4729], ["Ga", 0.5, 0.5, 0.4729], ["Ga", 0.6667, 0.8333, 0.4729], ["Ga", 0.5, 0.0, 0.4729], ["Ga", 0.6667, 0.3333, 0.4729], ["Ga", 0.8333, 0.6667, 0.4729], ["Ga", 0.8333, 0.1667, 0.4729], ["N", 0.1667, 0.6667, 0.4597], ["N", 0.3333, 1.0, 0.4597], ["N", 0.1667, 0.1667, 0.4597], ["N", 0.3333, 0.5, 0.4597], ["N", 0.5, 0.8333, 0.4597], ["N", 0.5, 0.3333, 0.4597], ["N", 0.6667, 0.6667, 0.4597], ["N", 0.8333, 1.0, 0.4597], ["N", 0.6667, 0.1667, 0.4597], ["N", 0.8333, 0.5, 0.4597], ["N", 0.0, 0.8333, 0.4597], ["N", 1.0, 0.3333, 0.4597], ["Ga", 0.1667, 0.6667, 0.4192], ["Ga", 0.3333, 1.0, 0.4192], ["Ga", 0.1667, 0.1667, 0.4192], ["Ga", 0.3333, 0.5, 0.4192], ["Ga", 0.5, 0.8333, 0.4192], ["Ga", 0.5, 0.3333, 0.4192], ["Ga", 0.6667, 0.6667, 0.4192], ["Ga", 0.8333, 1.0, 0.4192], ["Ga", 0.6667, 0.1667, 0.4192], ["Ga", 0.8333, 0.5, 0.4192], ["Ga", 0.0, 0.8333, 0.4192], ["Ga", 1.0, 0.3333, 0.4192], ["N", 0.0, 0.5, 0.406], ["N", 0.1667, 0.8333, 0.406], ["N", 0.0, 0.0, 0.406], ["N", 0.1667, 0.3333, 0.406], ["N", 0.3333, 0.6667, 0.406], ["N", 0.3333, 0.1667, 0.406], ["N", 0.5, 0.5, 0.406], ["N", 0.6667, 0.8333, 0.406], ["N", 0.5, 0.0, 0.406], ["N", 0.6667, 0.3333, 0.406], ["N", 0.8333, 0.6667, 0.406], ["N", 0.8333, 0.1667, 0.406], ["Ga", 0.0, 0.5, 0.3655], ["Ga", 0.1667, 0.8333, 0.3655], ["Ga", 0.0, 0.0, 0.3655], ["Ga", 0.1667, 0.3333, 0.3655], ["Ga", 0.3333, 0.6667, 0.3655], ["Ga", 0.3333, 0.1667, 0.3655], ["Ga", 0.5, 0.5, 0.3655], ["Ga", 0.6667, 0.8333, 0.3655], ["Ga", 0.5, 0.0, 0.3655], ["Ga", 0.6667, 0.3333, 0.3655], ["Ga", 0.8333, 0.6667, 0.3655], ["Ga", 0.8333, 0.1667, 0.3655], ["N", 0.1667, 0.6667, 0.3523], ["N", 0.3333, 1.0, 0.3523], ["N", 0.1667, 0.1667, 0.3523], ["N", 0.3333, 0.5, 0.3523], ["N", 0.5, 0.8333, 0.3523], ["N", 0.5, 0.3333, 0.3523], ["N", 0.6667, 0.6667, 0.3523], ["N", 0.8333, 1.0, 0.3523], ["N", 0.6667, 0.1667, 0.3523], ["N", 0.8333, 0.5, 0.3523], ["N", 0.0, 0.8333, 0.3523], ["N", 1.0, 0.3333, 0.3523], ["H", 0.3333, 1.0, 0.3312], ["H", 0.1667, 0.1667, 0.3312], ["H", 0.3333, 0.5, 0.3312], ["H", 0.5, 0.8333, 0.3312], ["H", 0.6667, 0.6667, 0.3312], ["H", 0.6667, 0.1667, 0.3312], ["H", 0.8333, 0.5, 0.3312], ["H", 0.0, 0.8333, 0.3312], ["H", 1.0, 0.3333, 0.3312], ["Ga", 0.0014, 0.4998, 0.9988], ["Ga", 0.176, 0.8371, 0.9989], ["Ga", 0.9992, 0.9991, 0.0011], ["Ga", 0.1646, 0.3317, 0.9996], ["Ga", 0.3306, 0.6655, 0.0005], ["Ga", 0.3335, 0.1698, 0.0011], ["Ga", 0.5006, 0.5026, 0.9996], ["Ga", 0.6688, 0.84, 0.9987], ["Ga", 0.5019, 0.006, 0.0028], ["Ga", 0.6649, 0.3346, 0.9994], ["Ga", 0.8343, 0.6693, 0.0004], ["Ga", 0.8327, 0.1683, 0.0008], ["N", 0.1655, 0.6671, 0.0133], ["N", 0.3352, 0.0049, 0.0143], ["N", 0.1646, 0.1669, 0.0135], ["N", 0.3316, 0.4986, 0.0125], ["N", 0.4992, 0.8336, 0.0128], ["N", 0.5011, 0.3382, 0.0139], ["N", 0.6661, 0.6711, 0.0126], ["N", 0.8333, 0.0013, 0.014], ["N", 0.6713, 0.1737, 0.0144], ["N", 0.8346, 0.5018, 0.0119], ["N", 0.0062, 0.8352, 0.0124], ["N", 0.0004, 0.3341, 0.0134], ["Ga", 0.166, 0.6667, 0.0534], ["Ga", 0.333, 0.0005, 0.0541], ["Ga", 0.1663, 0.167, 0.0537], ["Ga", 0.333, 0.4993, 0.0533], ["Ga", 0.5003, 0.8329, 0.0535], ["Ga", 0.5005, 0.3342, 0.0537], ["Ga", 0.6662, 0.6674, 0.0532], ["Ga", 0.833, 0.0, 0.0539], ["Ga", 0.6681, 0.1686, 0.0541], ["Ga", 0.8337, 0.4998, 0.0529], ["Ga", 0.0016, 0.8337, 0.0532], ["Ga", 0.0001, 0.3336, 0.0535], ["N", 0.0, 0.5, 0.067], ["N", 0.1667, 0.8333, 0.067], ["N", 0.0, 0.0, 0.067], ["N", 0.1667, 0.3333, 0.067], ["N", 0.3333, 0.6667, 0.067], ["N", 0.3333, 0.1667, 0.067], ["N", 0.5, 0.5, 0.067], ["N", 0.6667, 0.8333, 0.067], ["N", 0.5, 0.0, 0.067], ["N", 0.6667, 0.3333, 0.067], ["N", 0.8333, 0.6667, 0.067], ["N", 0.8333, 0.1667, 0.067], ["Ga", 0.0, 0.5, 0.1074], ["Ga", 0.1667, 0.8333, 0.1074], ["Ga", 0.0, 0.0, 0.1074], ["Ga", 0.1667, 0.3333, 0.1074], ["Ga", 0.3333, 0.6667, 0.1074], ["Ga", 0.3333, 0.1667, 0.1074], ["Ga", 0.5, 0.5, 0.1074], ["Ga", 0.6667, 0.8333, 0.1074], ["Ga", 0.5, 0.0, 0.1074], ["Ga", 0.6667, 0.3333, 0.1074], ["Ga", 0.8333, 0.6667, 0.1074], ["Ga", 0.8333, 0.1667, 0.1074], ["N", 0.1667, 0.6667, 0.1207], ["N", 0.3333, 1.0, 0.1207], ["N", 0.1667, 0.1667, 0.1207], ["N", 0.3333, 0.5, 0.1207], ["N", 0.5, 0.8333, 0.1207], ["N", 0.5, 0.3333, 0.1207], ["N", 0.6667, 0.6667, 0.1207], ["N", 0.8333, 1.0, 0.1207], ["N", 0.6667, 0.1667, 0.1207], ["N", 0.8333, 0.5, 0.1207], ["N", 0.0, 0.8333, 0.1207], ["N", 1.0, 0.3333, 0.1207], ["Ga", 0.1667, 0.6667, 0.1612], ["Ga", 0.3333, 1.0, 0.1612], ["Ga", 0.1667, 0.1667, 0.1612], ["Ga", 0.3333, 0.5, 0.1612], ["Ga", 0.5, 0.8333, 0.1612], ["Ga", 0.5, 0.3333, 0.1612], ["Ga", 0.6667, 0.6667, 0.1612], ["Ga", 0.8333, 1.0, 0.1612], ["Ga", 0.6667, 0.1667, 0.1612], ["Ga", 0.8333, 0.5, 0.1612], ["Ga", 0.0, 0.8333, 0.1612], ["Ga", 1.0, 0.3333, 0.1612], ["N", 0.0, 0.5, 0.1744], ["N", 0.1667, 0.8333, 0.1744], ["N", 0.0, 0.0, 0.1744], ["N", 0.1667, 0.3333, 0.1744], ["N", 0.3333, 0.6667, 0.1744], ["N", 0.3333, 0.1667, 0.1744], ["N", 0.5, 0.5, 0.1744], ["N", 0.6667, 0.8333, 0.1744], ["N", 0.5, 0.0, 0.1744], ["N", 0.6667, 0.3333, 0.1744], ["N", 0.8333, 0.6667, 0.1744], ["N", 0.8333, 0.1667, 0.1744], ["Ga", 0.0, 0.5, 0.2149], ["Ga", 0.1667, 0.8333, 0.2149], ["Ga", 0.0, 0.0, 0.2149], ["Ga", 0.1667, 0.3333, 0.2149], ["Ga", 0.3333, 0.6667, 0.2149], ["Ga", 0.3333, 0.1667, 0.2149], ["Ga", 0.5, 0.5, 0.2149], ["Ga", 0.6667, 0.8333, 0.2149], ["Ga", 0.5, 0.0, 0.2149], ["Ga", 0.6667, 0.3333, 0.2149], ["Ga", 0.8333, 0.6667, 0.2149], ["Ga", 0.8333, 0.1667, 0.2149], ["N", 0.1667, 0.6667, 0.2281], ["N", 0.3333, 1.0, 0.2281], ["N", 0.1667, 0.1667, 0.2281], ["N", 0.3333, 0.5, 0.2281], ["N", 0.5, 0.8333, 0.2281], ["N", 0.5, 0.3333, 0.2281], ["N", 0.6667, 0.6667, 0.2281], ["N", 0.8333, 1.0, 0.2281], ["N", 0.6667, 0.1667, 0.2281], ["N", 0.8333, 0.5, 0.2281], ["N", 0.0, 0.8333, 0.2281], ["N", 1.0, 0.3333, 0.2281], ["H", 0.3333, 1.0, 0.2492], ["H", 0.1667, 0.1667, 0.2492], ["H", 0.3333, 0.5, 0.2492], ["H", 0.5, 0.8333, 0.2492], ["H", 0.6667, 0.6667, 0.2492], ["H", 0.6667, 0.1667, 0.2492], ["H", 0.8333, 0.5, 0.2492], ["H", 0.0, 0.8333, 0.2492], ["H", 1.0, 0.3333, 0.2492], ["Ge", 0.6881, 0.8555, 0.845], ["Ge", 0.1342, 0.3382, 0.7391], ["O", 0.3175, 0.4609, 0.7324], ["O", 0.4521, 0.0584, 0.6912], ["O", 0.0839, 0.378, 0.9086], ["O", 0.3568, 0.7543, 0.7183], ["O", 0.0233, 0.246, 0.8569], ["O", 0.7157, 0.7032, 0.6588], ["O", 0.5307, 0.1134, 0.8137], ["O", 0.1045, 0.8632, 0.8624], ["Ge", 0.3057, 0.7868, 0.9415], ["Ti", 0.4832, 0.2951, 0.9436], ["O", 0.9151, 0.8242, 0.7159], ["Ti", 0.3765, 0.595, 0.8742], ["O", 0.9222, 0.567, 0.7711], ["O", 0.0546, 0.6767, 0.821], ["Ti", 0.1491, 0.5044, 0.9372], ["O", 0.2372, 0.8629, 0.9628], ["O", 0.1954, 0.0386, 0.7022], ["O", 0.6786, 0.4323, 0.8226], ["O", 0.0207, 0.8046, 0.6656], ["Ge", 0.5051, 0.9899, 0.8389], ["O", 0.1382, 0.3131, 0.9605], ["O", 0.691, 0.7863, 0.8125], ["O", 0.7607, 0.5479, 0.7308], ["O", 0.6661, 0.4019, 0.6184], ["O", 0.2114, 0.547, 0.8574], ["Ti", 0.3434, 0.8205, 0.7517], ["O", 0.9591, 0.1046, 0.9141], ["O", 0.6884, 0.8739, 0.9602], ["O", 0.4484, 0.1755, 0.9124], ["Ge", 0.6167, 0.7617, 0.6755], ["O", 0.0003, 0.967, 0.6174], ["O", 0.6673, 0.9987, 0.8372], ["O", 0.501, 0.4188, 0.9124], ["O", 0.2687, 0.3016, 0.6678], ["O", 0.8374, 0.6693, 0.6188], ["Ge", 0.9886, 0.1581, 0.9489], ["O", 0.0875, 0.7031, 0.7276], ["O", 0.3525, 0.987, 0.7455], ["O", 0.5465, 0.04, 0.9664], ["O", 0.8385, 0.1566, 0.962], ["Ti", 0.4059, 0.3047, 0.8785], ["O", 0.9788, 0.0017, 0.8006], ["O", 0.6385, 0.3321, 0.8779], ["O", 0.1755, 0.2543, 0.765], ["O", 0.6519, 0.8339, 0.616], ["Ti", 0.3875, 0.3466, 0.7571], ["O", 0.5319, 0.7492, 0.8625], ["O", 0.6502, 0.4505, 0.6721], ["Ge", 0.7444, 0.4506, 0.701], ["O", 0.4665, 0.8736, 0.9248], ["O", 0.8149, 0.6212, 0.868], ["O", 0.2228, 0.6924, 0.7762], ["Ge", 0.0601, 0.5846, 0.7914], ["O", 0.3343, 0.1909, 0.9639], ["O", 0.1815, 0.6632, 0.9188], ["O", 0.413, 0.2562, 0.7283], ["O", 0.3695, 0.5724, 0.9132], ["Ti", 0.5106, 0.2619, 0.811], ["Ge", 0.6519, 0.8983, 0.7376], ["Ge", 0.6742, 0.5378, 0.6398], ["O", 0.6682, 0.713, 0.9192], ["O", 0.6765, 0.2802, 0.7128], ["Ge", 0.0017, 0.8215, 0.6306], ["O", 0.9137, 0.491, 0.6908], ["O", 0.6093, 0.76, 0.7129], ["O", 0.4916, 0.4928, 0.6234], ["Ge", 0.6534, 0.9769, 0.631], ["O", 0.2114, 0.9777, 0.8106], ["O", 0.4912, 0.4891, 0.961], ["Ti", 0.7138, 0.4986, 0.7692], ["O", 0.9471, 0.8352, 0.9127], ["O", 0.8982, 0.4221, 0.8555], ["O", 0.6368, 0.3331, 0.9619], ["O", 0.4819, 0.0342, 0.8718], ["O", 0.7965, 0.9482, 0.7585], ["O", 0.9392, 0.428, 0.6184], ["O", 0.3335, 0.193, 0.6191], ["Ge", 0.8199, 0.8673, 0.7874], ["Ge", 0.0298, 0.9246, 0.69], ["O", 0.8183, 0.1312, 0.6182], ["O", 0.4405, 0.6339, 0.6714], ["Ti", 0.9625, 0.7517, 0.7452], ["Ge", 0.7615, 0.4567, 0.8546], ["Ge", 0.3221, 0.3318, 0.633], ["O", 0.646, 0.9328, 0.6663], ["O", 0.9861, 0.0353, 0.6719], ["Ge", 0.3562, 0.0852, 0.7168], ["O", 0.4182, 0.4651, 0.8648], ["O", 0.3141, 0.65, 0.9622], ["Ge", 0.5828, 0.1678, 0.8946], ["O", 0.8393, 0.8938, 0.8628], ["O", 0.0159, 0.3028, 0.6608], ["Ti", 0.8288, 0.8197, 0.9406], ["O", 0.692, 0.0445, 0.7181], ["O", 0.2236, 0.2209, 0.8891], ["O", 0.3542, 0.2241, 0.787], ["O", 0.0894, 0.9216, 0.7599], ["Ti", 0.6341, 0.0002, 0.9419], ["O", 0.6272, 0.323, 0.7751], ["O", 0.1986, 0.359, 0.6162], ["O", 0.8261, 0.7243, 0.7734], ["Ti", 0.6394, 0.1296, 0.6929], ["Ge", 0.1815, 0.8409, 0.8329], ["Ti", 0.3521, 0.6023, 0.7046], ["Ge", 0.8829, 0.2886, 0.6404], ["Ti", 0.0462, 0.4127, 0.8434], ["O", 0.0623, 0.2197, 0.7124], ["Ge", 0.5127, 0.5681, 0.9281], ["O", 0.1292, 0.7935, 0.6161], ["O", 0.541, 0.5001, 0.7683], ["O", 0.3409, 0.8402, 0.8338], ["Ti", 0.1509, 0.0568, 0.786], ["O", 0.7294, 0.2123, 0.6596], ["O", 0.9794, 0.0027, 0.9624], ["Ge", 0.0498, 0.5404, 0.7145], ["O", 0.5181, 0.9979, 0.6188], ["O", 0.1737, 0.5266, 0.694], ["O", 0.0208, 0.4868, 0.9614], ["O", 0.4178, 0.2429, 0.8442], ["Ge", 0.089, 0.216, 0.6771], ["O", 0.6958, 0.1347, 0.9132], ["O", 0.0411, 0.4287, 0.7426], ["O", 0.049, 0.4333, 0.8057], ["Ge", 0.0729, 0.2353, 0.8905], ["O", 0.517, 0.8549, 0.7614], ["O", 0.8315, 0.7004, 0.9633], ["Ti", 0.9294, 0.8033, 0.8763]]}, "definitions": "The barrier for holes is the channel's valence edge less the insulator's, and that for electrons is the insulator's conduction edge less the channel's. By our own rule, the glass's valence edge passes over one filled level for every 20 anions, which in oxides usually puts it 0.2 to 0.7 eV under the highest, and with nitrogen can put it further. Its conduction edge passes over up to as many empty levels that are spread over fewer than ten atoms.", "run_times": ["r²SCAN and HSE06 on the channel's crystal (4 atoms): 11 s on 16 vCPUs (Intel Xeon).", "melt, quench and vibrations of the glass with PET-MAD, 6 runs (111 atoms): 1,982 to 6,441 s each on 4 vCPUs (AMD EPYC).", "r²SCAN relaxation of the glass in the DFT code, 6 runs (111 atoms): 263 to 466 s each on 16 vCPUs (Intel Xeon).", "levels of the glass in the DFT code, once with HSE06 and twice with dielectric-dependent PBE0, 6 runs (111 atoms): 652 to 843 s each on 16 vCPUs (Intel Xeon).", "melt and quench of the insulator on the channel with PET-MAD, 10 runs (297 atoms): 1,392 to 2,674 s each on 16 vCPUs (AMD EPYC).", "r²SCAN relaxation of the stack in the DFT code, 10 runs (387 atoms): 371 to 1,513 s each on 16 vCPUs (AMD EPYC, Intel Xeon)."]}